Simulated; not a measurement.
{"formula": "Pr6CoBr10", "space_group": "P-1", "property": "a calculation that gave no result", "of": {"calculation": "a fit to the energies of spin orders", "settings": {"transition": "Néel"}}, "method": {"name": "a fit to the energies of spin orders, for the crystal as relaxed in r²SCAN+rVV10", "program": "Our DFT code for the ground state"}, "notes": ["The remaining notes are on the crystal's structure and ground state.", "Pr is calculated as trivalent, with its 4f electrons held in the core, so their moment and levels are left out. Its PAW file is pslibrary's, regenerated with an added f projector that was set by agreement with VASP.", "Without a U, the gap in r²SCAN+rVV10 of a compound with moments on an open d shell can be several times too narrow.", "r²SCAN+rVV10 can choose the wrong magnetic order, or give one to a crystal that really has none."], "structure": {"cell": {"a": 7.563, "b": 9.418, "c": 9.277, "alpha": 109.71, "beta": 107.2, "gamma": 97.54}, "sites": [["Pr", "2i", 0.0221, 0.9064, 0.704], ["Pr", "2i", 0.1259, 0.7475, 0.044], ["Pr", "2i", 0.3773, 0.1899, 0.1502], ["Co", "1a", 0, 0, 0], ["Br", "2i", 0.092, 0.8232, 0.3716], ["Br", "2i", 0.1868, 0.6346, 0.7243], ["Br", "2i", 0.2695, 0.4601, 0.0822], ["Br", "2i", 0.377, 0.2802, 0.481], ["Br", "2i", 0.4466, 0.084, 0.8196]], "relaxed_in": "r²SCAN+rVV10", "starting_structure": "a calculated one from the Materials Project"}, "ground_state": {"method": "r²SCAN+rVV10", "program": "our DFT code", "energy_above_hull_meV_per_atom": 0, "magnetic_order_without_4f_moments": "antiferromagnetic"}, "notes_on_the_results": {"notes": ["The calculation in r²SCAN+rVV10 gave no ordering temperature. The couplings were to be fitted to the energies of collinear orders. 12 runs were made, in cells of up to 34 atoms, of which 12 are left out, for moments that changed their sizes or directions. That leaves too few to fix the couplings, so there are no values. Spins that turn over or change size with their order don't follow a Heisenberg model.", "The remaining notes are on the crystal's structure and ground state.", "The spins lie 7.6 Å or more apart and hardly couple, so they would be paramagnetic at all but the lowest temperatures."]}, "run_times": {"this_calculation": ["Our DFT code, r²SCAN+rVV10 single point, 12 runs (34 atoms, spin-polarised): from 28 s (18 k-points) to 61 s (24 k-points) on 16 vCPUs (AMD EPYC), summing to 8.4 min."]}}